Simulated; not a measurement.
{"formula": "Co3GeN", "space_group": "Cmcm", "property": "magnetic ground state among collinear orders", "method": {"name": "r²SCAN", "program": "dft", "known_error": "On metals of V to Ni other than oxides and halides in our tests, it told rightly whether a magnet has a net moment or is an antiferromagnet in 82 of 96, made strong magnets' net moments 14% too large on average, and gave moments to 13 of 22 that have no magnetic order. Its competing phases and elements may have used any of our builds. Put on one zero, their energies agreed within 0.13 meV per atom in nine of ten, but about one magnetic run in fifty ended in another state."}, "notes": ["The moments are spins alone, and a site's is that within a sphere whose radius is about 0.4 of its atom's shortest bond.", "A label such as Co1 counts that element's sites, in the structure's order.", "The polarisation is averaged over about 0.1 eV.", "r²SCAN can give a metal moments that are too large, or that the real one lacks, and can choose the wrong order.", "r²SCAN puts the magnetic metals Cr, Fe and Co too low in energy beside many of their compounds, so this crystal's energy above the hull may be too high."], "caution": "Some of these results are doubtful; see the notes after them.", "values": {"magnetic_order": "ferrimagnetic", "kind_of_order_is_decided_in_this_method": true, "net_moment_μB_per_formula_unit": 0.0, "site_moments_μB": {"Co1": 0.85, "Co2": [0.52, -1.33], "N": -0.06}, "spin_polarisation_at_fermi_level_percent": 89, "whole_band_gap_of_the_insulating_spin_eV": 0.34, "list_of_orders": [{"order": "the ground state's order (spins opposed in half of the Co1–Co2 pairs at 2.70 Å, none of the Co1–Co1 pairs at 2.74 Å, all of the Co2–Co2 pairs at 3.25 Å, none of the Co1–Co1 pairs at 3.73 Å and all of the Co2–Co2 pairs at 3.90 Å)", "energy_meV_per_magnetic_atom": -33}, {"order": "spins opposed in half of the Co1–Co2 pairs at 2.70 Å, none of the Co1–Co1 pairs at 2.74 Å, none of the Co2–Co2 pairs at 3.25 Å, all of the Co1–Co1 pairs at 3.73 Å and all of the Co2–Co2 pairs at 3.90 Å (0.2 to 1.2 μB on Co)", "energy_meV_per_magnetic_atom": -10.3}, {"order": "spins opposed in all of the Co1–Co2 pairs at 2.70 Å, none of the Co1–Co1 pairs at 2.74 Å, none of the Co2–Co2 pairs at 3.25 Å, none of the Co1–Co1 pairs at 3.73 Å and none of the Co2–Co2 pairs at 3.90 Å", "energy_meV_per_magnetic_atom": 0}]}, "structure": {"cell": {"a": 2.738, "b": 10.195, "c": 7.367}, "sites": [["Co", "4c", 0, 0.0283, 0.25], ["Co", "8f", 0, 0.3658, 0.0293], ["Ge", "4c", 0, 0.7479, 0.25], ["N", "4a", 0, 0, 0]], "relaxed_in": "r²SCAN", "starting_structure": "a calculated one from the Open Quantum Materials Database"}, "ground_state": {"method": "r²SCAN", "program": "dft", "energy_above_hull_meV_per_atom": 123}, "notes_on_the_results": {"notes": ["By their coarse meshes of k-points, the list's energies can be several meV off.", "Spins are opposed in half of the Co1–Co2 pairs at 2.70 Å and in none of the Co1–Co1 pairs at 2.74 Å. The pairs that N bridges at over 140° are Co–N–Co at 3.73 Å (180°), all parallel; and Co–N–Co at 3.90 Å (180°), all opposed.", "This is the lowest state found from 30 collinear starts. The list's distances and energies, per Co, are from rougher runs with fewer k-points, on one structure close to the final one. With the two compared states relaxed and with the full k-points, this state lies 34 meV per Co below the state that parallel spins led to. Some spins of a parallel start turned over by themselves, so there is no relaxed parallel state to compare with. The list leaves out further states, from +19.1 up.", "In its magnetic order, a distortion shifts atoms by up to 0.04 Å, which is averaged out in the structure that is given. Before that averaging, half of Co2 has 2 N at 1.91 Å and half has 2 N at 1.99 Å.", "It is a half-metal, with its gap in the spin of the negative moments. The polarisation's average reaches an edge of that gap, so the polarisation isn't a half-metal's 100% in the other spin, and the crystal may only be near one."]}}